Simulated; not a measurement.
{"material": "amorphous Ta₁O₂.₁₄N₀.₂₄ on SiGe₃", "family": "amorphous insulators on silicon, germanium and other cubic channels", "design": {"channel": "SiGe3", "host": "Ta", "guest": null, "share": 0.2, "nitrogen": 0.1}, "what": "band alignment of amorphous Ta₁O₂.₁₄N₀.₂₄ and SiGe₃(001), as the mean of 10 stacks", "method": "A stack is periodic, with two abrupt interfaces on SiGe₃(001), and has no native oxide, interlayer, hydrogen or fixed charge. The insulator has just enough extra anions to take the electrons of the faces' cut bonds. The channel is an unstrained, ordered cell of eight atoms, and not a random alloy. The insulator was melted and quenched between the faces by the learned potential PET-MAD, with every mass set to 25 u, under restraints that keep the channel whole, its back bonds free of anions, the anions apart and the film unpolarised. Then r²SCAN relaxed it for up to about eight steps at one k-point, with the channel's inner planes held, and lined up the two sides by the potentials at their atoms. The insulator's edges are medians over 6 cells of the glass alone, which PET-MAD quenched and r²SCAN relaxed. They are from PBE0 with 1/ε∞ of exact exchange, in one snapshot of PET-MAD's zero-point and 300 K vibrations. The channel's edges are HSE06's at r²SCAN's lattice, with the valence edge raised as spin–orbit coupling raises r²SCAN's. The code is our DFT code, but for the channel's lattice and spin–orbit shift and the glass's ε∞, which are VASP's. The optical permittivity is from r²SCAN in VASP.", "check_against_measurements": {"summary": "This method failed its check, against internal photoemission from one group on 12 channels and photoemission from seven groups on silicon. Between channels, a change in the insulator's conduction edge over the channel's valence edge was 0.68 eV off (root mean square), where 0.5 was allowed and predicting no change gives 0.70. A change of insulator was 0.69 eV off for electrons, against 0.64, and 0.87 for holes, against 0.92. Without silica, both were about twice as far off as predicting no change. Against internal photoemission, the conduction edges of insulators other than silica lay 0.5 eV too low on silicon, on average, and 0.5 eV too high on germanium. Barriers for holes were 0.7 eV too high on average, and Al₂O₃'s and HfO₂'s on silicon 0.9 to 2.3 eV too high. Nine of the alloy channels weren't compared, SiGe among them. The channel's gap, which the barrier for electrons subtracts, is unchecked, as are the density, the permittivity and the bonds.", "properties": {}}, "caveats": ["The potential feels no long-range field, and it sets where the ions near the interface end up, and so the interface's dipole. Melting eight pairs again in r²SCAN moved their mean barriers by up to 0.7 eV, and the standard errors leave that out.", "A stack has a gap if r²SCAN gives it over 0.3 eV at its one k-point. The others are averaged in, and the mean is unsound if they are the majority.", "By our own rule, a cell is partly crystallised if its cations' strongest Bragg peak is over half a perfect crystal's. Glassy ones have 0.15 to 0.4 of it, and some lie between.", "The hybrid's gaps of these glasses can miss those of real films by about 2 eV either way. Silica's is 9.9 eV against a measured 8.9 (Afanas'ev and Stesmans, 2000)."], "percent_of_stacks_with_a_gap": 100.0, "channel_gap_ev": 0.817, "values": {"electron_barrier_ev": 0.939, "hole_barrier_ev": 3.028, "insulator_gap_ev": 4.783, "density_g_cm3": 7.272, "optical_permittivity": 4.329}, "standard_errors_of_sampling": {"electron_barrier_ev": 0.106, "hole_barrier_ev": 0.129, "insulator_gap_ev": 0.091, "density_g_cm3": 0.101, "optical_permittivity": 0.048}, "standard_deviation_between_stacks_ev": 0.287, "with_the_glass_edges_from": {"r2scan": {"electron_barrier_ev": 0.296, "hole_barrier_ev": 2.205}, "hse06": {"electron_barrier_ev": 0.661, "hole_barrier_ev": 2.71}, "dielectric_dependent_pbe0_at_rest": {"electron_barrier_ev": 0.98, "hole_barrier_ev": 3.013}}, "partly_crystallised_but_counted_with_the_rest": {"stacks": "0 of 10", "cells_of_the_glass": "0 of 6"}, "definitions": "The barrier for holes is the channel's valence edge less the insulator's, and that for electrons is the insulator's conduction edge less the channel's. By our own rule, the glass's valence edge passes over one filled level for every 20 anions, which in oxides usually puts it 0.2 to 0.7 eV under the highest, and with nitrogen can put it further. Its conduction edge passes over up to as many empty levels that are spread over fewer than ten atoms.", "run_times": ["r²SCAN and HSE06 on the channel's crystal in our DFT code (8 atoms): 227 s on 16 vCPUs (AMD EPYC).", "melt, quench and vibrations of the glass with PET-MAD, 6 runs (98 atoms): 808 to 2,066 s each on 4 vCPUs (AMD EPYC, Intel Xeon).", "r²SCAN relaxation of the glass in our DFT code, 6 runs (98 atoms): 106 to 384 s each on 16 vCPUs (AMD EPYC).", "levels of the glass in our DFT code, once with HSE06 and twice with dielectric-dependent PBE0, 6 runs (98 atoms): 179 to 394 s each on 16 vCPUs (AMD EPYC).", "melt and quench of the insulator on the channel with PET-MAD, 10 runs (225 atoms): 708 to 1,067 s each on 16 vCPUs (AMD EPYC, Intel Xeon).", "r²SCAN relaxation of the stack in our DFT code, 10 runs (225 atoms): 377 to 1,140 s each on 16 vCPUs (Intel Xeon)."]}